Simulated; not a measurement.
{"formula": "Ce6Si4S17", "space_group": "P-1", "property": "relaxed structure and ground state", "method": {"name": "BLYP", "program": "dft", "in_general": "The crystal is relaxed with density functional theory in a plane-wave PAW code, using BLYP, a GGA functional, with spin. DFT starts from a learned potential's guess (PET-MAD or PET-OMat) where that lies near the starting structure, and from the starting structure too where the guess goes far. A few collinear magnetic orders are tried wherever a moment survives, and the relaxation keeps the starting symmetry unless such an order lowers it. All this is at 0 K, for perfectly ordered crystals, without zero-point energy, spin–orbit coupling, a Hubbard U or long-range dispersion forces."}, "notes": ["Ce's 4f electrons are in the valence. Functionals often place such levels poorly, and we haven't tested BLYP on them."], "values": {"volume_Å3_per_atom": 25.75, "density_g_per_cm3": 3.58, "formation_energy_eV_per_atom": -1.511, "band_gap_eV": 0.13, "least_direct_gap_eV": 0.13, "magnetic_order": "ferrimagnetic", "net_spin_moment_μB_per_formula_unit": 0.97, "largest_atomic_spin_moment_μB": 1.02}, "structure": {"cell": {"a": 9.316, "b": 10.235, "c": 14.735, "alpha": 82.3, "beta": 87.32, "gamma": 88.49}, "sites": [["Ce", "2i", 0.0105, 0.2659, 0.466], ["Ce", "2i", 0.0861, 0.5766, 0.1674], ["Ce", "2i", 0.1033, 0.8827, 0.8143], ["Ce", "2i", 0.3451, 0.9083, 0.341], ["Ce", "2i", 0.36, 0.5628, 0.6785], ["Ce", "2i", 0.4471, 0.234, 0.003], ["Si", "2i", 0.2333, 0.9381, 0.0997], ["Si", "2i", 0.2498, -0.0046, 0.5823], ["Si", "2i", 0.2478, 0.558, 0.9236], ["Si", "2i", 0.2796, 0.5556, 0.3907], ["S", "2i", 0.018, 0.8739, 0.1169], ["S", "2i", 0.0231, 0.992, 0.6218], ["S", "2i", 0.0419, 0.6473, 0.9477], ["S", "2i", 0.0637, 0.6429, 0.7159], ["S", "2i", 0.1173, 0.7021, 0.3429], ["S", "2i", 0.1887, 0.4801, 0.5255], ["S", "2i", 0.25, 0.1104, 0.1683], ["S", "2i", 0.2521, 0.3861, 0.8522], ["S", "2i", 0.3001, 0.8051, 0.5402], ["S", "2i", 0.3115, 0.4151, 0.2984], ["S", "2i", 0.297, 0.1278, 0.4615], ["S", "2i", 0.3172, 0.9832, 0.9597], ["S", "2i", 0.3353, 0.4983, 0.0543], ["S", "2i", 0.3544, 0.0234, 0.7034], ["S", "2i", 0.3728, 0.7853, 0.1628], ["S", "2i", 0.3754, 0.7076, 0.8414], ["S", "2i", 0.4815, 0.6495, 0.3946]], "relaxed_in": "BLYP", "starting_structure": "a measured one from the Crystallography Open Database", "before_relaxation": {"space_group": "P-1", "cell": {"a": 8.958, "b": 10.002, "c": 14.265, "alpha": 82.19, "beta": 86.89, "gamma": 89.51}, "sites": [["Ce", "2i", 0.0225, 0.2687, 0.4591], ["Ce", "2i", 0.0816, 0.5789, 0.1666], ["Ce", "2i", 0.1061, 0.8846, 0.8183], ["Ce", "2i", 0.3303, 0.9135, 0.3421], ["Ce", "2i", 0.372, 0.569, 0.6733], ["Ce", "2i", 0.4467, 0.2395, 0.0006], ["Si", "2i", 0.2311, 0.9382, 0.0987], ["Si", "2i", 0.25, 0, 0.5846], ["Si", "2i", 0.2513, 0.559, 0.9227], ["Si", "2i", 0.2735, 0.5567, 0.3949], ["S", "2i", 0.0097, 0.8719, 0.1133], ["S", "2i", 0.0137, 0.9964, 0.6229], ["S", "2i", 0.0422, 0.6473, 0.9524], ["S", "2i", 0.0718, 0.6453, 0.721], ["S", "2i", 0.1059, 0.7, 0.346], ["S", "2i", 0.1841, 0.4821, 0.5327], ["S", "2i", 0.2477, 0.1134, 0.1681], ["S", "2i", 0.2585, 0.3851, 0.8502], ["S", "2i", 0.2946, 0.8095, 0.5402], ["S", "2i", 0.2972, 0.4107, 0.3047], ["S", "2i", 0.3117, 0.1351, 0.4627], ["S", "2i", 0.3215, 0.9808, 0.9572], ["S", "2i", 0.3407, 0.5015, 0.0567], ["S", "2i", 0.3555, 0.0297, 0.7074], ["S", "2i", 0.3674, 0.7844, 0.1666], ["S", "2i", 0.3855, 0.7114, 0.8395], ["S", "2i", 0.4818, 0.652, 0.3981]]}}, "measured": ["Measured at an unlisted temperature: a = 8.958 Å, b = 10.002 Å, c = 14.265 Å, α = 82.19°, β = 86.89° and γ = 89.51° (Gauthier et al., Chemistry of Materials 15, 828, 2003; COD 4002576). The relaxed volume is 10.0% larger. In the measured cell, the relaxed fractional coordinates put every atom within 0.16 Å of its measured place."], "notes_on_the_results": {"notes": ["Relaxed Ce₆Si₄S₁₇: space group P-1, 54 atoms in the primitive cell, 25.75 Å³ per atom, 3.58 g/cm³", "Neighbours: Ce1 and Ce3 have 8 S at 2.83 to 3.38 Å [more S from 3.86 Å]. Ce2 has 9 S at 2.95 to 3.46 Å. Ce4 has 8 S (7 at 2.93 to 3.20 and 1 at 3.59 Å). Ce5 has 7 S at 2.89 to 3.11 Å. Ce6 has 8 S at 2.92 to 3.44 Å. Si1, Si2, Si3 and Si4 have 4 S at 2.11 to 2.17 Å [SiS₄ tetrahedron, angles 101 to 118°]. S1, S10, S11, S14 and S17 have 1 Si at 2.11 to 2.14 Å and 2 Ce at 2.89 to 3.20 Å. S2 has 1 Si at 2.16 Å and 4 Ce at 3.03 to 3.59 Å. S3, S5, S6, S7, S8, S9, S12 and S16 have 1 Si at 2.14 to 2.17 Å and 3 Ce at 2.95 to 3.31 Å. S4 has 4 Ce at 2.83 to 3.05 Å. S13 and S15 have 1 Si at 2.13 to 2.15 Å and 3 Ce (2 at 2.92 to 3.06 and 1 at 3.44 to 3.46 Å). The shortest Ce–Si distance is 3.65 Å.", "Formation energy: −1.511 eV per atom, from fcc Ce (space group Fm-3m), Si (space group Fd-3m) and orthorhombic S₈ (space group Fddd).", "Magnetism: undecided, since the lowest states are too close to rank with confidence. One has a net moment of 3.0 μB per formula unit, and the results here are for another, which is ferrimagnetic, with a net moment of 0.97 μB per formula unit (μ₀M = 0.016 T). Spins are opposed in half of the Ce1–Ce5 pairs at 4.35 Å and in half of the Ce1–Ce4 pairs at 4.51 Å. The pairs that S bridges at over 140° are Ce–S–Ce at 5.52 to 6.11 Å (140 to 156°), 1/4 opposed. The moments within atomic spheres, whose radii are about 0.4 of each atom's shortest bond and so grow with it, are Ce1 0.96, Ce2 ±1.00, Ce3 ±0.99, Ce4 ±1.00, Ce5 ±0.99, Ce6 ±1.02 μB.", "This is the lowest state found from 49 collinear starts. On the structure relaxed from parallel spins, rougher runs with fewer k-points give the states these energies in meV per Ce, by the share of pairs that are opposed: none of Ce1–Ce5 at 4.35 Å, none of Ce1–Ce4 at 4.51 Å, none of Ce3–Ce5 at 4.62 Å, none of Ce2–Ce5 at 4.80 Å, all of Ce3–Ce6 at 5.11 Å, all of Ce2–Ce6 at 5.51 Å, none of Ce4–Ce5 at 5.52 Å and none of Ce2–Ce3 at 5.70 Å, −1.3; none of Ce1–Ce5 at 4.35 Å, none of Ce1–Ce4 at 4.51 Å, none of Ce3–Ce5 at 4.62 Å, half of Ce2–Ce5 at 4.80 Å, half of Ce3–Ce6 at 5.11 Å, none of Ce2–Ce6 at 5.51 Å, none of Ce4–Ce5 at 5.52 Å and half of Ce2–Ce3 at 5.70 Å, −1.0; none of Ce1–Ce5 at 4.35 Å, half of Ce1–Ce4 at 4.51 Å, half of Ce3–Ce5 at 4.62 Å, half of Ce2–Ce5 at 4.80 Å, all of Ce3–Ce6 at 5.11 Å, all of Ce2–Ce6 at 5.51 Å, half of Ce4–Ce5 at 5.52 Å and all of Ce2–Ce3 at 5.70 Å, −1.0; none of Ce1–Ce5 at 4.35 Å, all of Ce1–Ce4 at 4.51 Å, none of Ce3–Ce5 at 4.62 Å, none of Ce2–Ce5 at 4.80 Å, none of Ce3–Ce6 at 5.11 Å, none of Ce2–Ce6 at 5.51 Å, all of Ce4–Ce5 at 5.52 Å and none of Ce2–Ce3 at 5.70 Å, 0. The order that ends lowest has half of Ce1–Ce5 at 4.35 Å, half of Ce1–Ce4 at 4.51 Å, all of Ce3–Ce5 at 4.62 Å, all of Ce2–Ce5 at 4.80 Å, all of Ce3–Ce6 at 5.11 Å, all of Ce2–Ce6 at 5.51 Å, all of Ce4–Ce5 at 5.52 Å and all of Ce2–Ce3 at 5.70 Å opposed. With the full k-points, and relaxed only where that promised a gain, this state lies 1.0 meV per Ce below the state that parallel spins led to. Relaxing this order promised next to no gain, so its structure is the one to which the parallel start relaxed. Some spins of a parallel start turned over by themselves, so there is no relaxed parallel state to compare with. The list leaves out further states, from −1.0 up.", "Band gap (BLYP): 0.13 eV, direct, at Γ. Both edges belong to the majority spin. The conduction bands are as low at the zone-boundary point k = (0.5, 0, 0), to within 0.01 eV. Here k is in the reciprocal axes of the conventional cell."]}, "run_times": {"this_calculation": ["The learned potential PET-MAD, first guess at the structure, which DFT may not use (54 atoms): 14 s on 4 vCPUs (Intel Xeon).", "BLYP single point, 33 runs (54 atoms): from 7.0 min to 70 min (both of those: 12 k-points, spin-polarised, light settings) on 16 vCPUs, summing to 15 h.", "BLYP single point, 26 runs (spin-polarised): from 36 min (54 atoms, 32 k-points) to 7.5 h (108 atoms, 9 k-points, light settings) on 32 vCPUs, summing to 66 h.", "BLYP relaxation, with its SCF unconverged (54 atoms, 18 k-points, spin-polarised): 8.9 min on 16 vCPUs (AMD EPYC).", "BLYP relaxation (54 atoms, 18 k-points, spin-polarised, 12 steps): 52 min on 32 vCPUs (AMD EPYC).", "BLYP single point, with its SCF unconverged, 30 runs: from 3.4 min (54 atoms, 12 k-points, spin-polarised, light settings) to 45 min (108 atoms, 6 k-points, spin-polarised, light settings) on 16 vCPUs, summing to 10 h.", "BLYP single point with band energies, with its SCF unconverged, 6 runs (54 atoms, 32 k-points, spin-polarised): from 34 min to 2.5 h (both of those: bands at 94 k-points) on 16 vCPUs, summing to 8.1 h.", "BLYP single point with band energies, 3 runs (54 atoms, 32 k-points, spin-polarised): from 81 min (bands at 29 k-points) to 3.2 h (bands at 94 k-points) on 32 vCPUs, summing to 6.3 h.", "Together these used 2880 vCPU-hours."]}}